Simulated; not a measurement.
{"formula": "Mg13Ir3", "space_group": "R-3c", "property": "surface energy and work function", "of": {"face": "(0 1 -1 2)", "termination": "half a plane of Mg, with 2 Mg at 0.48 Å beneath it as cut"}, "method": {"name": "r²SCAN on a slab", "program": "dft"}, "notes": ["The cut leaves half of one plane on each side, and a face that ends in a whole plane can have very different values.", "The cut breaks 29.8 Mg–Mg (2.91 to 3.19 Å) and 11.7 Mg–Ir (2.71 to 2.82 Å) bonds per nm², for the two new faces together.", "The slab is bare and stoichiometric. A learned potential (PET-OMat) chose its cut and starting positions, from which r²SCAN relaxed it.", "The values leave out spin–orbit coupling."], "caution": "Some of these results are doubtful; see the notes after them.", "structure": {"cell": {"a": 15.983, "c": 8.436}, "sites": [["Mg", "6a", 0, 0, 0.25], ["Mg", "18d", 0.5, 0, 0], ["Mg", "18e", 0.3686, 0, 0.25], ["Mg", "36f", 0.0318, 0.1757, 0.0789], ["Ir", "18e", 0.8279, 0, 0.25]], "relaxed_in": "r²SCAN", "starting_structure": "a measured one from the Crystallography Open Database", "slab": {"atoms": 96, "thickness_A": 12.1, "surface_cell": {"a": 9.65, "b": 15.98, "gamma": 90.0}}}, "values": {"surface_energy_J_per_m2": null, "work_function_eV": null}, "ground_state": {"method": "r²SCAN", "program": "dft", "energy_above_hull_meV_per_atom": 20, "magnetic_order": "none"}, "notes_on_the_results": {"notes": ["More than 3.5 Å below the face, neighbouring atoms move 0.5 Å against each other as the slab relaxes, so it may no longer be a piece of this crystal. So its figures are unreliable, and none is given as a value."], "on_the_method": {"known_error": "None applies, since it gives no value."}}, "run_times": {"this_property": ["The learned potential PET-OMat, first guess at the structure, which DFT may not use (32 atoms): 10 s on 4 vCPUs (AMD EPYC).", "The learned potential PET-OMat, screening and relaxations of candidate slabs, 4 runs: from 82 s (at most 112 atoms, 1 face) to 6.5 min (at most 112 atoms, 7 faces) on 16 vCPUs (AMD EPYC), summing to 15 min.", "r²SCAN relaxation in a fixed cell, 6 runs (cell with vacuum): from 2.0 min (64 atoms, 16 k-points, 4 steps) to 5.4 min (96 atoms, 12 k-points, 10 steps) on 16 vCPUs (AMD EPYC), summing to 19 min.", "r²SCAN single point, 9 runs: from 54 s (32 atoms, 324 k-points) to 3.4 min (32 atoms, 408 k-points) on 16 vCPUs (AMD EPYC), summing to 19 min.", "Together these used 14 vCPU-hours.", "These runs were for 6 cuts of its faces together."]}}